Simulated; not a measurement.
{"formula": "Ta4NbW3", "space_group": "Pmmm", "property": "plasma frequency and Fermi velocity", "method": {"name": "r²SCAN", "program": "The DFT code and BoltzTraP2 26.3.1", "known_error": "In our tests on 28 metals, its plasma frequencies missed the measured ones by 13% in the median and were mostly too high, most of all in the magnets Fe and FeSn, at 1.7 and 2.6 times the measured."}, "notes": ["BoltzTraP2 interpolated the bands from 12499 irreducible k-points. The sums over the Fermi surface are at 300 K, without spin–orbit coupling. The plasma frequency is Drude's, unscreened. All electrons are taken to have one mean free path λ, which isn't calculated. Correlations that make electrons heavier are left out."], "values": {"plasma_frequency_eV": 7.02, "rms_fermi_velocity_1e5_m_per_s": 6.01, "resistivity_times_mean_free_path_1e-16_ohm_m2": 6.58, "lowest_plasma_frequency_eV": 6.21, "highest_plasma_frequency_eV": 7.89, "resistivity_times_mean_free_path_along_best_axis_1e-16_ohm_m2": 5.14, "resistivity_times_mean_free_path_along_worst_axis_1e-16_ohm_m2": 8.24}, "structure": {"cell": {"a": 3.239, "b": 4.586, "c": 9.196}, "sites": [["Ta", "1a", 0, 0, 0], ["Ta", "1c", 0, 0, 0.5], ["Ta", "2r", 0, 0.5, 0.2561], ["Nb", "1f", 0.5, 0.5, 0], ["W", "1h", 0.5, 0.5, 0.5], ["W", "2s", 0.5, 0, 0.2505]], "relaxed_in": "r²SCAN", "starting_structure": "a calculated one from the Alexandria database"}, "ground_state": {"method": "r²SCAN", "program": "dft", "energy_above_hull_meV_per_atom": 15, "magnetic_order": "none"}, "notes_on_the_results": {"notes": ["The plasma frequency is 7.89 eV along a, 6.85 along b and 6.21 along c, with a root mean square of 7.02. On their own k-mesh, these sums have 0.89 states per eV and atom at the Fermi level.", "The resistivity times λ is 5.14 × 10⁻¹⁶ Ω m² along a, 7.14 along b and 8.24 along c, with a harmonic mean of 6.58."]}, "run_times": {"this_property": ["r²SCAN single point with band energies (8 atoms, 324 k-points, bands at 108 k-points): 18 s on 4 vCPUs (AMD EPYC).", "r²SCAN single point with band energies, 20 runs (8 atoms, 324 k-points): from 10 s (bands at 249 k-points) to 25 s (bands at 1,563 k-points) on 16 vCPUs (AMD EPYC), summing to 5.8 min.", "BoltzTraP2, band interpolation and Boltzmann transport, 4 runs (8 atoms, 10 bands): from 12 s (632 irreducible k-points) to 21 s (1,690 irreducible k-points) on 4 vCPUs (AMD EPYC), summing to 59 s.", "BoltzTraP2, band interpolation and Boltzmann transport, 2 runs (8 atoms, 10 bands): 2.0 min (4,620 irreducible k-points) and 10 min (12,499 irreducible k-points) on 32 vCPUs.", "Together these used 8.2 vCPU-hours."]}}